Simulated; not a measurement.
{"formula": "SrTiO3", "space_group": "Pm-3m", "property": "the electronic and static permittivities, Born charges and optical vibrations at Γ", "method": {"name": "the dielectric response, starting from the crystal as relaxed in HSE06+D3", "program": "our DFT code", "run_in": "HSE06+D3", "as_run": ["Our DFT code calculated the response to a field and the vibrations at Γ by perturbation theory in HSE06+D3, for the relaxed crystal."], "by_quantity": ["birefringence: HSE06+D3, of the electrons alone, at long wavelengths; in size", "refractive index: HSE06+D3, of the electrons alone, at long wavelengths"], "in_general": "Perturbation theory gives the electronic permittivity and, except in most magnets, the Born charges. Where it can't take the ground state's functional, another stands in. Harmonic vibrations give the ions' part. Against measurements, r²SCAN's electronic permittivity was typically 5% off (HSE06's 2%), at worst 31% high or 66% low, and the top frequency 3%. Across 120 crystals, r²SCAN's static permittivity was typically 4% off below 20, and 21% above. Our DFT code gives the electrons' response and force constants. A repeat uses VASP. Our own scripts take slopes where runs give only forces or Berry phases, impose symmetry and sum rules, find the modes, and apply Gonze and Lee's formulas."}, "notes": ["Our DFT code calculated the response to a field and the vibrations at Γ by perturbation theory in HSE06+D3, for the relaxed crystal."], "caution": "Some of these results are doubtful; see the notes after them.", "structure": {"cell": {"a": 3.861}, "sites": [["Sr", "1a", 0, 0, 0], ["Ti", "1b", 0.5, 0.5, 0.5], ["O", "3c", 0, 0.5, 0.5]], "relaxed_in": "HSE06+D3", "starting_structure": "a measured one from the Crystallography Open Database"}, "values": {"electronic_permittivity": 5.05, "static_permittivity": null, "refractive_index": 2.248, "birefringence": 0, "lowest_optical_vibration_at_Γ_in_cm⁻¹": 58, "highest_vibration_at_Γ_without_the_longitudinal_shift_in_cm⁻¹": 563, "highest_vibration_at_Γ_with_the_longitudinal_shift_in_cm⁻¹": 816}, "notes_on_the_results": {"notes": ["Electronic permittivity ε∞, with the ions held: 5.05. Well below the gap and above the vibrations, the mean gives a refractive index of 2.248.", "Born charges in e, as means over directions: Sr +2.54, Ti +6.86, O −3.13 (principal values −5.48, −1.96 and −1.96).", "The static permittivity is too unsure to count as a result. It rests on a polar vibration so soft, at 58 cm⁻¹, that a small error in the forces would change it by more than a fifth. As calculated, the static permittivity would be 700. The polar vibrations' mean frequency, weighted by what each adds and taken over inverse squares, is only roughly 58 cm⁻¹.", "Optical vibrations at Γ, without the longitudinal shift, in cm⁻¹: 58* (×3), 174* (×3), 257 (×3), 563* (×3). Those marked * are infrared-active. The lowest one's kinetic energy is 71% O and 21% Ti, and the highest one's 100% O. With the field that a long polar wave brings, the highest frequency in any direction is 816 cm⁻¹, and that vibration's kinetic energy is 78% O and 20% Ti."], "on_the_method": {"caveats": ["The static permittivity is too unsure to count as a result. It rests on a polar vibration so soft, at 58 cm⁻¹, that a small error in the forces would change it by more than a fifth."]}}, "run_times": {"this_calculation": ["Our DFT code, HSE06+D3 DFPT Γ-point phonons with their ground state (5 atoms, 256 k-points): 98 s on 16 vCPUs (Intel Xeon).", "Our DFT code, HSE06 single point (5 atoms, 5×5×5 k-mesh): 25 s on 16 vCPUs (Intel Xeon).", "Our DFT code, HSE06 DFPT permittivity and Born charges with their ground state (5 atoms, 5×5×5 k-mesh, 6×6×6 k-mesh for the field's response in a reduced basis, 3×3×3 k-mesh for the exact exchange in that response): 79 s on 16 vCPUs (Intel Xeon).", "Together these used 54 vCPU-minutes."]}}